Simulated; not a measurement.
{"material": "Cmcm ScGe(111) on P6₃/mmc Ta₃AlC₂(0001)", "family": "joints between two conductors", "design": {"substrate": "Ta3AlC2", "film": "ScGe", "fit": 1}, "method": "One abrupt interface between two stoichiometric slabs in vacuum, at 0 K, with the film strained to the substrate. Indices are on the axes of each space group's standard setting. Each crystal was relaxed beforehand in r²SCAN+rVV10 in VASP. The learned potential PET-MAD ranked its faces and endings, and with D3 chose the arrangement, and but for magnetic metals and some other magnets set the film's thinning and inner displacements and each slab's far face, which DFT holds as they are. r²SCAN+rVV10 in our DFT code (PAW, 480 eV, dipole correction) relaxed up to 6 Å on each side of the interface, and the same atoms of each slab alone, for up to three pairs of endings. The values are those of the pair with the highest work of separation less the cost of its two cuts, which is the potential's less what the bare slabs gain in DFT.", "check_against_measurements": {"summary": "The works were compared with published values for 30 pairs. The 6 pairs of solid elements, whose values rest on estimated surface energies, were 0.27 J/m² off (root mean square), but the 24 of a metal on a carbide, nitride or boride, mostly measured as liquid drops and then raised by 28% (the median by which the solid metals' calculated surface energies exceed their liquids' measured surface tensions), were 1.3 J/m² too high on average, and their differences hardly beat predicting none (1.15 against 1.26 J/m²). The work functions of 41 faces, nearly all of elements, were 0.31 eV off, and 0.11 eV too low on average. Works between other compounds, and the distance, are unchecked. About a fifth of the library was added after this comparison: most of its magnets, ordered alloys and semimetals, every crystal of over 24 atoms, and those with Pr, Nd or a noble gas.", "properties": {"work of separation": {"bar": "missed, with an error in a change of 1.18 J/m², against a bar of 0.45 and 1.44 for predicting no change", "least_change_taken_as_resolved": "1.45 J/m²"}, "contact potential": {"bar": "missed, with an error in a change of 0.41 eV, against a bar of 0.30 and 0.82 for predicting no change", "least_change_taken_as_resolved": "0.45 eV"}}}, "warnings": ["Nothing tests how far the two crystals would react in time, or whether this interface could be grown. Other faces, endings or oxygen contents can give very different values."], "substrate": {"formula": "Ta3AlC2", "space_group": "P6_3/mmc", "lattice_lengths_A": [3.081, 3.081, 19.154], "face": "(0001)", "cells_in_the_ending": 1, "outer_planes_before_relaxing": "Ta, C at 1.3 Å, Ta at 2.6 Å", "on_the_relaxed_bare_face": "each element's outermost atom lies at a depth of 0.0 Å for Ta, 1.2 Å for C and 7.3 Å for Al", "bare_work_function_eV": 5.06}, "film": {"formula": "ScGe", "space_group": "Cmcm", "lattice_lengths_A": [4.009, 10.064, 3.758], "face": "(111)", "cells_in_the_ending": 1, "outer_planes_before_relaxing": "ScGe, ScGe at 0.8 Å, ScGe at 2.7 Å", "on_the_relaxed_bare_face": "each element's outermost atom lies at a depth of 0.0 Å for Ge and 0.3 Å for Sc", "note": "The lattice lengths are the unstrained crystal's, and the bare levels the strained film's.", "bare_work_function_eV": 4.15}, "fit": "2 cells of ScGe(111) on 7 of Ta₃AlC₂(0001), with [1-10] along [1-100], in 57.6 Å² and 124 atoms; the film is strained by +2.3% and −1.8% in the plane and +0.0% along its normal", "values": {"work_of_separation_J_per_m2": 3.75, "shortest_distance_across_A": 2.6, "contact_potential_eV": -0.91}, "standard_errors": {}, "definitions": {"work_of_separation_J_per_m2": "The energy to part the interface into two relaxed slabs, with the film still strained.", "shortest_distance_across_A": "The shortest distance between an atom of the substrate and one of the film.", "contact_potential_eV": "The film's work function less the substrate's, on the bare faces that join."}, "search": ["the learned potential PET-MAD, with D3's dispersion, relaxed 32 placings of 2 pairs of endings, and has a work of separation of 3.93 J/m² for this one", "Ta₃AlC₂ ends, before relaxing and in one cell of its face, in Ta, C at 1.3 Å, Ta at 2.6 Å", "ScGe ends, before relaxing and in one cell of its face, in ScGe, ScGe at 0.8 Å, ScGe at 2.7 Å"], "other_endings": [], "bonding": "shortest distance across 2.60 Å (Ge–Ta, the film's atom first); contacts within 1.17 times their covalent radii and 0.7 Å of both atoms' shortest: Ge–Ta 17.4 per nm² at 2.60–3.18 Å, Sc–Ta 15.6 per nm² at 2.95–3.47 Å", "structure": {"cell_A": [[0.0, 5.337, 0.0], [-10.785, -2.668, 0.0], [0.0, 0.0, 44.8]], "symbols": "Al Ta C Ta C Ta Al Ta C Ta C Ta Al Ta C Ta C Ta Al Ta C Ta C Ta Al Ta C Ta C Ta Al Ta C Ta C Ta Al Ta C Ta C Ta Al Ta C Ta C Ta Al Ta C Ta C Ta Al Ta C Ta C Ta Al Ta C Ta C Ta Al Ta C Ta C Ta Al Ta C Ta C Ta Al Ta C Ta C Ta Ge Sc Sc Ge Ge Sc Sc Ge Ge Sc Sc Ge Ge Sc Sc Ge Ge Sc Sc Ge Ge Sc Sc Ge Ge Sc Sc Ge Ge Sc Sc Ge Ge Sc Sc Ge Ge Sc Sc Ge", "substrate_atoms": 84, "positions_from_the_learned_potential_A": [[-9.24, -0.01, 7.17], [-9.25, 1.78, 9.36], [-7.7, 0.89, 10.61], [-9.24, 0.0, 11.92], [-9.24, 1.78, 13.22], [-7.7, 0.89, 14.49], [-9.24, 0.0, 16.7], [-7.7, 0.89, 18.92], [-9.25, 1.79, 20.16], [-9.22, 0.0, 21.46], [-7.72, 0.89, 22.78], [-9.26, 1.82, 24.03], [-6.16, -0.01, 7.17], [-6.17, 1.78, 9.36], [-4.62, 0.89, 10.61], [-6.16, 0.0, 11.92], [-6.16, 1.78, 13.22], [-4.62, 0.89, 14.49], [-6.16, 0.0, 16.7], [-4.62, 0.89, 18.92], [-6.16, 1.77, 20.17], [-6.13, 0.0, 21.48], [-4.6, 0.89, 22.87], [-6.25, 1.69, 24.11], [-7.7, 2.66, 7.17], [-7.71, -0.89, 9.36], [-6.16, 3.56, 10.61], [-7.7, 2.67, 11.92], [-7.7, -0.89, 13.22], [-6.16, 3.56, 14.49], [-7.7, 2.67, 16.7], [-6.16, 3.56, 18.92], [-7.69, -0.89, 20.17], [-7.7, 2.66, 21.46], [-6.16, 3.51, 22.8], [-7.68, -0.93, 24.01], [-3.08, -0.01, 7.17], [-3.08, 1.78, 9.36], [-1.54, 0.89, 10.61], [-3.08, 0.0, 11.92], [-3.08, 1.78, 13.22], [-1.54, 0.89, 14.49], [-3.08, 0.0, 16.7], [-1.54, 0.89, 18.92], [-3.08, 1.77, 20.16], [-3.08, 0.01, 21.5], [-1.56, 0.94, 22.81], [-3.08, 1.8, 24.2], [-4.62, 2.66, 7.17], [-4.63, -0.89, 9.36], [-3.08, 3.56, 10.61], [-4.62, 2.67, 11.92], [-4.62, -0.89, 13.22], [-3.08, 3.56, 14.49], [-4.62, 2.67, 16.7], [-3.08, 3.56, 18.92], [-4.62, -0.9, 20.18], [-4.61, 2.63, 21.5], [-3.05, 3.53, 22.79], [-4.61, -0.94, 23.97], [-10.78, 2.66, 7.17], [-0.0, 1.78, 9.36], [-9.25, -1.78, 10.61], [0.0, 0.0, 11.92], [0.0, 1.78, 13.22], [-9.24, -1.78, 14.49], [0.0, 0.0, 16.7], [-9.24, -1.78, 18.92], [-10.78, -0.88, 20.16], [-0.01, 0.02, 21.46], [-9.25, -1.78, 22.76], [-10.77, -0.83, 23.96], [-1.54, 2.66, 7.17], [-1.54, 4.45, 9.36], [-0.0, 3.56, 10.61], [-1.54, 2.67, 11.92], [-1.54, 4.45, 13.22], [0.0, 3.56, 14.49], [-1.54, 2.67, 16.7], [0.0, 3.56, 18.92], [-1.55, 4.45, 20.16], [-1.55, 2.66, 21.47], [-10.78, 0.9, 22.74], [-1.52, 4.49, 23.97], [-2.78, 4.32, 37.63], [-0.15, 3.14, 37.33], [-3.38, 1.71, 36.83], [-0.85, 0.49, 36.87], [-10.76, 1.64, 34.89], [-2.78, 4.52, 34.79], [-0.73, 1.75, 34.22], [-3.53, 1.99, 34.09], [-2.66, 0.37, 32.29], [-0.07, 4.61, 32.16], [-3.4, 3.18, 31.57], [-0.81, 2.07, 31.44], [-10.72, -2.25, 29.62], [-2.74, 0.68, 29.53], [-0.63, 3.22, 28.92], [-3.46, 3.46, 28.88], [-2.51, 1.85, 26.99], [-10.72, -2.09, 26.79], [-3.09, -0.71, 26.5], [-0.53, 3.32, 26.12], [-8.17, 0.32, 37.63], [-5.54, -0.86, 37.33], [-8.77, 3.04, 36.83], [-6.25, 1.82, 36.87], [-5.37, 0.31, 34.89], [-8.17, 0.51, 34.79], [-6.12, 3.09, 34.22], [-8.92, -2.01, 34.09], [-8.05, 1.71, 32.29], [-5.46, 0.6, 32.16], [-8.79, -0.83, 31.57], [-6.21, 3.41, 31.44], [-5.35, 1.83, 29.62], [-8.14, 2.04, 29.42], [-6.05, -0.7, 28.94], [-8.86, -0.6, 28.9], [-7.88, 2.86, 26.23], [-5.2, 2.28, 26.84], [-8.6, 0.33, 26.51], [-5.94, -0.3, 26.13]], "relaxed_positions_A": [[-9.24, -0.01, 7.17], [-9.25, 1.78, 9.36], [-7.7, 0.89, 10.61], [-9.24, 0.0, 11.92], [-9.24, 1.78, 13.22], [-7.7, 0.89, 14.49], [-9.24, 0.0, 16.7], [-7.7, 0.89, 18.92], [-9.25, 1.78, 20.18], [-9.24, 0.01, 21.5], [-7.71, 0.89, 22.8], [-9.26, 1.81, 24.05], [-6.16, -0.01, 7.17], [-6.17, 1.78, 9.36], [-4.62, 0.89, 10.61], [-6.16, 0.0, 11.92], [-6.16, 1.78, 13.22], [-4.62, 0.89, 14.49], [-6.16, 0.0, 16.7], [-4.62, 0.89, 18.92], [-6.16, 1.77, 20.19], [-6.15, -0.01, 21.49], [-4.61, 0.9, 22.86], [-6.24, 1.71, 24.11], [-7.7, 2.66, 7.17], [-7.71, -0.89, 9.36], [-6.16, 3.56, 10.61], [-7.7, 2.67, 11.92], [-7.7, -0.89, 13.22], [-6.16, 3.56, 14.49], [-7.7, 2.67, 16.7], [-6.16, 3.56, 18.92], [-7.7, -0.89, 20.18], [-7.7, 2.67, 21.48], [-6.17, 3.53, 22.81], [-7.69, -0.92, 24.03], [-3.08, -0.01, 7.17], [-3.08, 1.78, 9.36], [-1.54, 0.89, 10.61], [-3.08, 0.0, 11.92], [-3.08, 1.78, 13.22], [-1.54, 0.89, 14.49], [-3.08, 0.0, 16.7], [-1.54, 0.89, 18.92], [-3.09, 1.77, 20.19], [-3.08, 0.01, 21.52], [-1.55, 0.93, 22.82], [-3.07, 1.81, 24.18], [-4.62, 2.66, 7.17], [-4.63, -0.89, 9.36], [-3.08, 3.56, 10.61], [-4.62, 2.67, 11.92], [-4.62, -0.89, 13.22], [-3.08, 3.56, 14.49], [-4.62, 2.67, 16.7], [-3.08, 3.56, 18.92], [-4.62, -0.89, 20.19], [-4.62, 2.65, 21.52], [-3.06, 3.54, 22.81], [-4.62, -0.92, 24.02], [-10.78, 2.66, 7.17], [-0.0, 1.78, 9.36], [-9.25, -1.78, 10.61], [0.0, 0.0, 11.92], [0.0, 1.78, 13.22], [-9.24, -1.78, 14.49], [0.0, 0.0, 16.7], [-9.24, -1.78, 18.92], [-10.78, -0.89, 20.18], [-0.0, 0.0, 21.49], [-9.24, -1.77, 22.78], [-10.77, -0.85, 24.01], [-1.54, 2.66, 7.17], [-1.54, 4.45, 9.36], [-0.0, 3.56, 10.61], [-1.54, 2.67, 11.92], [-1.54, 4.45, 13.22], [0.0, 3.56, 14.49], [-1.54, 2.67, 16.7], [0.0, 3.56, 18.92], [-1.55, 4.45, 20.18], [-1.55, 2.67, 21.49], [-10.79, 0.9, 22.77], [-1.52, 4.48, 24.01], [-2.81, 4.3, 37.72], [-0.17, 3.12, 37.41], [-3.41, 1.69, 36.91], [-0.88, 0.47, 36.95], [-10.79, 1.62, 34.97], [-2.81, 4.5, 34.88], [-0.75, 1.73, 34.3], [-3.56, 1.97, 34.17], [-2.68, 0.35, 32.37], [-0.1, 4.59, 32.24], [-3.42, 3.15, 31.65], [-0.84, 2.05, 31.52], [-10.73, -2.29, 29.69], [-2.74, 0.66, 29.59], [-0.64, 3.18, 28.97], [-3.46, 3.43, 28.93], [-2.5, 1.83, 27.06], [-10.71, -2.13, 26.86], [-3.11, -0.73, 26.54], [-0.53, 3.29, 26.17], [-8.2, 0.3, 37.72], [-5.57, -0.88, 37.41], [-8.8, 3.02, 36.91], [-6.27, 1.8, 36.95], [-5.4, 0.29, 34.97], [-8.2, 0.49, 34.88], [-6.15, 3.07, 34.3], [-8.95, -2.03, 34.17], [-8.08, 1.69, 32.37], [-5.49, 0.58, 32.24], [-8.82, -0.85, 31.65], [-6.23, 3.38, 31.52], [-5.36, 1.78, 29.68], [-8.15, 2.0, 29.52], [-6.06, -0.74, 28.99], [-8.88, -0.63, 28.97], [-7.88, 2.86, 26.23], [-5.2, 2.25, 26.89], [-8.61, 0.34, 26.57], [-5.95, -0.3, 26.17]], "largest_force_eV_per_A": 0.065}, "run_times": ["structure search with the learned potential PET-MAD and D3 (124 atoms): 183 s on 16 vCPUs (AMD EPYC).", "r²SCAN+rVV10 relaxation of a slab in our DFT code, 3 runs (40 to 124 atoms): 66 to 326 s each on 16 vCPUs (Intel Xeon).", "r²SCAN+rVV10 single point of a slab in our DFT code, 3 runs (40 to 124 atoms): 85 to 324 s each on 16 vCPUs (Intel Xeon)."]}